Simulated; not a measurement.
{"property": "migration barrier of a dopant or an impurity", "host": "AlAs", "host_structure": "zinc-blende", "guest": "In", "defect": "interstitial In", "charge": 1, "unpaired_electrons": 0, "choice_of_charge": "A rough first look in r²SCAN tried the charges +3 and +1. This one was taken as the lowest of those over part of the gap. It needn't be the stable one at a given Fermi level.", "definition": "The highest point of the lowest path that was found on which the guest can travel without end in at least one direction, counted from the defect's lowest form (a form is a relaxed local minimum), at a fixed charge and spin. As for diffusion in equilibrium, the path needn't pass through that form, though a guest that starts there has to get out of it first. The guest may take a host atom's site while that atom stays beside it (within 3.3 Å for the lowest form, unless the path has a lower one, and about 4.7 Å on the way, or 0.3 Å more in the larger cell). It leaves out the energy to form the defect, and any trapping at others.", "method": "Plane-wave PAW DFT in our DFT code, on the host's r²SCAN lattice, with the supercell fixed and all atoms free. Forms were relaxed from many starts and joined by climbing-image elastic bands, in r²SCAN at 420 eV, in 64 sites with 2×2×2 k-points. The search then went on from its low forms and hops in 216 sites with one mean-value k-point. In all it took 67 relaxations and 36 bands in r²SCAN. r²SCAN's barrier is from single points on the deciding structures, at 520 eV with 2×2×2 k-points. HSE06's adds to each of those the change from r²SCAN to HSE06 in the 64-site cell, where both relaxed the forms and the bands. HSE06 had no search of its own. The barrier has no spin polarisation. Single points at 420 eV, with the searches' k-points, then tested the lowest form and the highest saddle against r²SCAN's triplet and, if that lay under 2.5 eV above, against a start with opposite spins. Warnings about magnetism can come from those. A charged cell has a uniform background, and no correction, which would nearly cancel in a barrier. There is no zero-point, thermal, spin–orbit or added dispersion term.", "known_errors": "Against measured barriers of interstitials, r²SCAN missed 13 in covalent semiconductors, mostly silicon, by 0.11 eV on average (at worst 0.75 too low); 5 of H, Li and He in TiO₂, SnO₂ and In₂O₃ by 0.42 eV on average (at worst 1.15 too low); and 10 loosely measured ones, most in nitrides, by 0.43 eV on average (at worst 1.15 too low). HSE06 did about as well. None was of a halogen or in HfO₂, ZrO₂ or Al₂O₃, and a measured barrier can include trapping or be along a harder direction. The search can miss a lower form or path. A second one, with other random starts and twice the effort, moved 3 of 97 barriers by over 0.1 eV. VASP, on the same structures, came within 0.02 eV of 18 r²SCAN barriers of closed-shell defects in hosts with a gap, on average, and 0.11 at worst.", "migration_barrier_eV": {"r2SCAN": 0.69, "HSE06": 0.67}, "r2SCAN_barrier_is_for_travel": "in all three dimensions", "directions": {"about": "These are r²SCAN's as relaxed, and those by extent count from form A. Directions and planes are in the conventional cell, and stand for their equivalents, which together may span more dimensions than one path does. All but the lowest had a lighter search, and so are upper bounds.", "r2SCAN_barriers_by_extent_of_travel_eV": {"in all three dimensions": 0.69}}, "path": {"about": "Structures and energies here are r²SCAN's as relaxed, before the final single points, and energies count from form A. A letter stands for all of a form's copies by symmetry, and a hop may be taken either way. Up to five of the lowest forms are listed, with those on the path. Other atoms than those named may lie well off their sites.", "forms": {"A": {"r2SCAN_energy_eV": 0.0, "is": "In between the sites. Nearest to the guest are 4 Al at 2.68 Å and 6 As at 2.92 to 2.93 Å."}, "B": {"r2SCAN_energy_eV": 0.06, "is": "In 0.4 Å from a site of Al, with a displaced Al atom 2.7 Å from it. Nearest to the guest are 1 As at 2.51 Å, 1 Al at 2.72 Å and 3 As at 2.73 Å."}, "C": {"r2SCAN_energy_eV": 0.56, "is": "In on a site of Al, with a displaced Al atom 3.0 Å from it. Nearest to the guest are 4 As at 2.57 to 2.71 Å and 1 Al at 3.01 Å."}, "D": {"r2SCAN_energy_eV": 0.82, "is": "In between the sites. Nearest to the guest are 4 As at 2.70 Å and 6 Al at 2.93 to 2.96 Å."}}, "hops": [{"hop": 1, "between": ["B", "A"], "largest_moves": "In by 2.4 Å and Al by 2.2 Å", "r2SCAN_energies_along_it_eV": [0.06, 0.23, 0.52, 0.69, 0.57, 0.28, 0.0], "is_the_highest": true}], "a_sequence_of_hops_that_repeats": [1, 1], "at_the_highest_saddle": "Nearest to the guest are 1 As at 2.56 Å, 2 As at 2.79 Å and 4 Al at 2.86 to 3.09 Å."}, "r2SCAN_as_relaxed_by_sites_in_the_supercell_eV": {"64": 0.72, "216": 0.69, "64, for the larger cell's form and saddle": 0.72}, "structures": {"about": "The cells are the host's r²SCAN ones. The atoms are those within 4.5 Å of the guest, in Å from it, as r²SCAN relaxed them. The saddle needn't lie beside the lowest form.", "space_group": "F-43m (216)", "conventional_cell_ang": [[5.678, 0.0, 0.0], [0.0, 5.678, 0.0], [0.0, 0.0, 5.678]], "supercell_ang": [[0.0, 0.0, 17.034], [17.034, 0.0, 0.0], [0.0, 17.034, 0.0]], "lowest_form": ["In 0.00 0.00 0.00", "Al -1.55 -1.55 -1.55", "Al 1.55 1.55 -1.55", "Al -1.55 1.55 1.55", "Al 1.55 -1.55 1.55", "As -2.92 0.00 0.00", "As 0.00 0.00 -2.93", "As 2.93 0.00 0.00", "As 0.00 2.93 0.00", "As 0.00 0.00 2.93", "As 0.00 -2.93 0.00"], "highest_saddle": ["In 0.00 0.00 0.00", "As 2.38 0.66 -0.66", "As -0.90 -2.60 -0.46", "As -0.90 0.46 2.60", "Al -0.21 -2.01 2.01", "Al 0.79 2.00 -2.00", "Al -2.24 1.86 1.02", "Al -2.24 -1.02 -1.86", "As -0.72 3.22 -0.42", "As -0.72 0.42 -3.22", "As -3.62 0.40 -0.40", "As 2.14 -2.47 2.47", "Al 3.59 1.91 1.03", "Al 3.59 -1.03 -1.91", "Al 0.70 1.84 3.89", "Al 0.70 -3.89 -1.85"]}, "warnings_in_any_run_including_those_set_aside": {"cutoff_below_recommended": "The cutoff of 420 eV is below the recommended 500 eV.", "neb_end_point": "The first end point is at least 0.059 eV higher than another geometry on the same side of the energy maximum, so the barrier from this end point is underestimated.", "lost_moment": "An atom or the cell lost its initial magnetic moment."}, "run_times": ["a first look at one charge, with several r²SCAN relaxations side by side, in our DFT code (65 atoms): 425 s on 16 vCPUs (AMD EPYC).", "a stretch of the search, which is many r²SCAN relaxations and elastic bands, in our DFT code, 3 runs (65 to 217 atoms): 2,604 to 6,905 s each on 16 vCPUs (AMD EPYC).", "r²SCAN single point, in our DFT code, 2 runs (65 atoms): 41 to 54 s each on 16 vCPUs (AMD EPYC).", "r²SCAN single point, at the higher cutoff and on the finer mesh, in our DFT code, 3 runs (217 atoms): 321 to 370 s each on 16 vCPUs (AMD EPYC).", "relaxations in r²SCAN and then in HSE06, in our DFT code, 2 runs (65 atoms): 191 to 208 s each on 16 vCPUs (AMD EPYC).", "elastic bands in r²SCAN and then in HSE06, with their ends' relaxations, in our DFT code (65 atoms): 1,146 s on 16 vCPUs (AMD EPYC).", "HSE06 single point, in our DFT code (65 atoms): 160 s on 16 vCPUs (AMD EPYC).", "r²SCAN single points that test a closed shell against spin-polarised states, in our DFT code (217 atoms): 888 s on 16 vCPUs (AMD EPYC).", "r²SCAN and HSE06 single points that test a closed shell against spin-polarised states, in our DFT code, 2 runs (65 atoms): 1,287 to 1,396 s each on 16 vCPUs (AMD EPYC)."]}